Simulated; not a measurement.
{"formula": "SrPdP2O7", "space_group": "Imma", "property": "electric field gradients and quadrupole couplings", "method": {"name": "r²SCAN", "program": "dft", "known_error": "In our tests on 74 crystals, 83 quadrupole couplings of various elements lay typically 10% from the measured ones, and within 25% four times in five, though small ones can be far off."}, "notes": ["The gradients are for atoms at rest. Vzz is the tensor's principal value of largest size. A coupling is the size of eQVzz/h, for the isotope's tabulated quadrupole moment Q (Stone, IAEA, INDC(NDS)-0833, 2021). A site's number counts its element's sites in the structure's order."], "caution": "Some of these results are doubtful; see the notes after them.", "values": {"sites": {"Sr": {"Vzz_1e21_V_per_m2": -6.58, "asymmetry": 0.38, "isotope": "87Sr", "quadrupole_coupling_size_MHz": 48.6, "highest_NQR_line_MHz": 8.0}, "Pd": {"Vzz_1e21_V_per_m2": null}, "P": {"Vzz_1e21_V_per_m2": 5.01, "asymmetry": 0.71}, "O1": {"Vzz_1e21_V_per_m2": 12.7, "asymmetry": 0.68, "Vzz_axis": "along b", "isotope": "17O", "quadrupole_coupling_size_MHz": 7.85, "highest_NQR_line_MHz": 2.19}, "O2": {"Vzz_1e21_V_per_m2": 7.94, "asymmetry": 0.04, "Vzz_axis": "towards a neighbouring P", "isotope": "17O", "quadrupole_coupling_size_MHz": 4.91, "highest_NQR_line_MHz": 1.47}, "O3": {"Vzz_1e21_V_per_m2": -9.74, "asymmetry": 0.93, "Vzz_axis": "at 89° to its shortest bond (to P)", "isotope": "17O", "quadrupole_coupling_size_MHz": 6.03, "highest_NQR_line_MHz": 1.61}}}, "structure": {"cell": {"a": 5.973, "b": 13.434, "c": 7.449}, "sites": [["Sr", "4a", 0, 0, 0], ["Pd", "4c", 0.25, 0.25, 0.25], ["P", "8h", 0, 0.1437, 0.553], ["O", "4e", 0, 0.25, 0.6533], ["O", "8h", 0, 0.0629, 0.6891], ["O", "16j", 0.2147, 0.1416, 0.4372]], "relaxed_in": "r²SCAN", "starting_structure": "a calculated one from the Materials Project"}, "ground_state": {"method": "r²SCAN", "program": "dft", "energy_above_hull_meV_per_atom": 0, "magnetic_order": "none"}, "notes_on_the_results": {"notes": ["In 10²¹ V/m², Vzz comes out as −22.9 (asymmetry 0.03) at Pd. That isn't given as a value, since it's what is left of large parts that cancel, on which our codes have disagreed.", "By Löwdin's projections, O1's p orbital along the axis of Vzz holds 1.48 electrons, and the two across it 1.79 each on average; O2's p orbital along the axis of Vzz holds 1.56 electrons, and the two across it 1.76 each on average; O3's p orbital along the axis of Vzz holds 1.83 electrons, and the two across it 1.61 each on average. These counts move charge from anions to cations, so they compare only between sites with like neighbours, and to about 0.03 electron. In our tests such counts followed large changes of a gradient, but not always those of about 10%.", "Where the asymmetry is near 1, Vzz's sign and axis say little.", "The remaining notes are on the crystal's structure and ground state.", "The crystal's relaxation began in space group Pnma with 44 atoms in the primitive cell, and ended within 0.03 Å of the higher symmetry of space group Imma.", "In our tests on compounds of Rh, Ir, Pd, Pt or Au with oxygen or a halogen, so narrow a gap in r²SCAN was typically 45 to 65% narrower than HSE06's, which may itself be too wide."]}, "run_times": {"this_property": ["r²SCAN single point with electric field gradients (22 atoms, 135 k-points): 18 s on 4 vCPUs (AMD EPYC).", "r²SCAN single point (22 atoms, 135 k-points): 24 s on 4 vCPUs (AMD EPYC).", "Together these used 2.8 vCPU-minutes."]}}